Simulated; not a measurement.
{"series": "CHCCHC* → 2 CHC* on Ru(0001)", "what_changes": "the layer that covers the face", "about": "These values are gathered from the members' own records, and the series may have further members that aren't given here. A pair of members is compared in the methods that have both. The methods disagree on it if two put it in opposite orders, each by more than any stated margin, and it's otherwise too close to tell if one is within that margin. Signs are counted likewise. A percentage is null where the mean size is within the margin. Agreement between methods doesn't show that they're right.", "quantities": [{"quantity": "the top above the reactants, in eV", "methods_and_checks": ["Plane-wave PAW DFT. rev-vdW-DF2 made the structures and vibrations, from starts that learned potentials proposed, and r²SCAN+rVV10, optB88-vdW and RPBE are single points on those structures. optB88-vdW is close kin to rev-vdW-DF2, so their agreement shows little. RPBE has no dispersion, so it binds large fragments too weakly, to the slab and to each other. A star marks what is adsorbed. Energies are electronic, with no zero-point energy unless they say so. PET-MAD ran with D3 dispersion. A covered cell keeps its whole layer, and no barrier to getting through that is counted. Against 15 barriers of small molecules on Ru, Rh, Ir and NiAl, derived from measurements (three are those of functionals that match molecular beams, one of them RPBE), the mean absolute error was 0.41 eV (46% of the mean size) in rev-vdW-DF2, 0.50 (55%) in r²SCAN+rVV10, 0.35 (39%) in optB88-vdW and 0.16 (18%) in RPBE. On average rev-vdW-DF2 put the 7 from the gas 0.56 eV (77%) too low, the 5 splittings on the surface 0.29 eV (31%) too low and the 3 recombinations 0.28 eV (22%) too high. In rev-vdW-DF2, 29 differences between them of over 0.2 eV (0.87 on average) were 58% off, and 86% had the right sign. So rev-vdW-DF2 missed our pass mark (0.2 eV and 25%, with differences under 50% off and 85% right in sign). RPBE met it. Trends between faces are barely tested. No measured case had a halogen, a precursor or a large ligand, or was on Mo or a silicide. That check is of clean faces. Among spectators only two values were checked, water's binding among O on Ru and CO's barrier to burning among O on Rh (with 0.44 of a layer, against the measured 0.5), and the mean absolute error was 0.18 eV (20% of the mean size) in rev-vdW-DF2, 0.33 (37%) in r²SCAN+rVV10, 0.18 (21%) in optB88-vdW and 0.27 (30%) in RPBE. These are too few for a pass."], "members": [{"member": "none", "rev-vdW-DF2": 1.23, "r²SCAN+rVV10": 1.24, "optB88-vdW": 1.31, "RPBE": 1.3}, {"member": "O*, 4 in the cell, or 3.9 a nm²", "note": "Its own record lists doubts. ", "rev-vdW-DF2": 1.54, "r²SCAN+rVV10": 1.58, "optB88-vdW": 1.6, "RPBE": 1.59}], "agreement": {"margin": 0.05, "all methods but RPBE": {"on_each_member's_sign": {"agree": 2, "disagree": 0}, "on_each_pair's_order": {"agree": 1, "disagree": 0}}, "all methods": {"on_each_member's_sign": {"agree": 2, "disagree": 0}, "on_each_pair's_order": {"agree": 1, "disagree": 0}}, "r²SCAN+rVV10 against rev-vdW-DF2": {"on_each_member's_sign": {"agree": 2, "disagree": 0}, "on_each_pair's_order": {"agree": 1, "disagree": 0}, "mean_difference": 0.025, "mean_absolute_difference_as_percent_of_the_mean_size": 1.8, "mean_absolute_difference_in_changes_between_members_as_percent_of_their_mean_size": 9.7}, "optB88-vdW against rev-vdW-DF2": {"on_each_member's_sign": {"agree": 2, "disagree": 0}, "on_each_pair's_order": {"agree": 1, "disagree": 0}, "mean_difference": 0.07, "mean_absolute_difference_as_percent_of_the_mean_size": 5.1, "mean_absolute_difference_in_changes_between_members_as_percent_of_their_mean_size": 6.5}, "RPBE against rev-vdW-DF2": {"on_each_member's_sign": {"agree": 2, "disagree": 0}, "on_each_pair's_order": {"agree": 1, "disagree": 0}, "mean_difference": 0.06, "mean_absolute_difference_as_percent_of_the_mean_size": 4.3, "mean_absolute_difference_in_changes_between_members_as_percent_of_their_mean_size": 6.5}}}]}